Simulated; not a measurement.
{"series": "NH₃ splitting across the bonds of amorphous SiO₂ with one OH group to six Si", "what_changes": "the bond", "about": "These values are gathered from the members' own records, and the series may have further members that aren't given here. A pair of members is compared in the methods that have both. The methods disagree on it if two put it in opposite orders, each by more than any stated margin, and it's otherwise too close to tell if one is within that margin. Signs are counted likewise. A percentage is null where the mean size is within the margin. Agreement between methods doesn't show that they're right.", "quantities": [{"quantity": "the lowest top over the free gas, in eV", "methods_and_checks": ["Plane-wave PAW DFT in VASP 6.6.1, at Γ, in periodic amorphous cells with no surface, which a learned potential quenched or annealed and DFT relaxed. The learned potential PET-MAD searched the bonds, and r²SCAN+rVV10 repeated a few. The other methods are single points at its structures. A molecule H–Y splits across a bond M–X, to give M–Y and X–H. It reacts, with no second one to help it, and energies have no zero-point term. A top is a path's highest saddle, and its barrier counts from the lowest minimum found before it, inside the film. A lowest value is among the few bonds that DFT repeated, and a typical one is a mean over about three near the potential's median. Energies over the free gas include the strain of making room in a cell of fixed volume, which a surface would spare, and which can outweigh the bonds' own energies in a dense film or for a large molecule. At a metal, Y usually ends among several cations, of which M is only one and needn't be the nearest, so a film's different bonds can give much the same products. In a silicate X may have no second Si, so that the reaction there cuts no bridge between two Si. These reactions missed our thin check against measurements: the lowest energies of reaction were about 1.1 eV (530%) too low, the measured ones lay between our lowest and typical ones, and one of three orders was wrong. In small molecules all four functionals put such tops about 0.2 eV (15%) under CCSD(T)'s, so their agreement doesn't bound the error. A typical value is also unsure by about 0.2 eV (11 to 27%), from the choice of bonds. In films with a metal, a harder search moved values by up to 0.4 eV (about half their size), and a large molecule's typical ones by far more."], "members": [{"member": "Si–O", "r²SCAN+rVV10": 0.24, "r²SCAN": 0.45, "rev-vdW-DF2": 0.3, "PBE0-D3(BJ)": 0.24}, {"member": "Si–OH", "r²SCAN+rVV10": 0.81, "r²SCAN": 1.06, "rev-vdW-DF2": 0.84, "PBE0-D3(BJ)": 0.84}], "agreement": {"margin": 0.1, "all methods": {"on_each_member's_sign": {"agree": 2, "disagree": 0}, "on_each_pair's_order": {"agree": 1, "disagree": 0}}, "r²SCAN against r²SCAN+rVV10": {"on_each_member's_sign": {"agree": 2, "disagree": 0}, "on_each_pair's_order": {"agree": 1, "disagree": 0}, "mean_difference": 0.23, "mean_absolute_difference_as_percent_of_the_mean_size": 43.8, "mean_absolute_difference_in_changes_between_members_as_percent_of_their_mean_size": 7.0}, "rev-vdW-DF2 against r²SCAN+rVV10": {"on_each_member's_sign": {"agree": 2, "disagree": 0}, "on_each_pair's_order": {"agree": 1, "disagree": 0}, "mean_difference": 0.045, "mean_absolute_difference_as_percent_of_the_mean_size": 8.6, "mean_absolute_difference_in_changes_between_members_as_percent_of_their_mean_size": 5.3}, "PBE0-D3(BJ) against r²SCAN+rVV10": {"on_each_member's_sign": {"agree": 2, "disagree": 0}, "on_each_pair's_order": {"agree": 1, "disagree": 0}, "mean_difference": 0.015, "mean_absolute_difference_as_percent_of_the_mean_size": 2.9, "mean_absolute_difference_in_changes_between_members_as_percent_of_their_mean_size": 5.3}}}, {"quantity": "the barrier at the bond with the lowest top, in eV", "methods_and_checks": ["Plane-wave PAW DFT in VASP 6.6.1, at Γ, in periodic amorphous cells with no surface, which a learned potential quenched or annealed and DFT relaxed. The learned potential PET-MAD searched the bonds, and r²SCAN+rVV10 repeated a few. The other methods are single points at its structures. A molecule H–Y splits across a bond M–X, to give M–Y and X–H. It reacts, with no second one to help it, and energies have no zero-point term. A top is a path's highest saddle, and its barrier counts from the lowest minimum found before it, inside the film. A lowest value is among the few bonds that DFT repeated, and a typical one is a mean over about three near the potential's median. Energies over the free gas include the strain of making room in a cell of fixed volume, which a surface would spare, and which can outweigh the bonds' own energies in a dense film or for a large molecule. At a metal, Y usually ends among several cations, of which M is only one and needn't be the nearest, so a film's different bonds can give much the same products. In a silicate X may have no second Si, so that the reaction there cuts no bridge between two Si. These reactions missed our thin check against measurements: the lowest energies of reaction were about 1.1 eV (530%) too low, the measured ones lay between our lowest and typical ones, and one of three orders was wrong. In small molecules all four functionals put such tops about 0.2 eV (15%) under CCSD(T)'s, so their agreement doesn't bound the error. A typical value is also unsure by about 0.2 eV (11 to 27%), from the choice of bonds. In films with a metal, a harder search moved values by up to 0.4 eV (about half their size), and a large molecule's typical ones by far more."], "members": [{"member": "Si–O", "r²SCAN+rVV10": 1.11, "r²SCAN": 1.1, "rev-vdW-DF2": 1.1, "PBE0-D3(BJ)": 1.07}, {"member": "Si–OH", "r²SCAN+rVV10": 1.4, "r²SCAN": 1.42, "rev-vdW-DF2": 1.37, "PBE0-D3(BJ)": 1.38}], "agreement": {"margin": 0.1, "all methods": {"on_each_member's_sign": {"agree": 2, "disagree": 0}, "on_each_pair's_order": {"agree": 1, "disagree": 0}}, "r²SCAN against r²SCAN+rVV10": {"on_each_member's_sign": {"agree": 2, "disagree": 0}, "on_each_pair's_order": {"agree": 1, "disagree": 0}, "mean_difference": 0.005, "mean_absolute_difference_as_percent_of_the_mean_size": 1.2, "mean_absolute_difference_in_changes_between_members_as_percent_of_their_mean_size": 10.3}, "rev-vdW-DF2 against r²SCAN+rVV10": {"on_each_member's_sign": {"agree": 2, "disagree": 0}, "on_each_pair's_order": {"agree": 1, "disagree": 0}, "mean_difference": -0.02, "mean_absolute_difference_as_percent_of_the_mean_size": 1.6, "mean_absolute_difference_in_changes_between_members_as_percent_of_their_mean_size": 6.9}, "PBE0-D3(BJ) against r²SCAN+rVV10": {"on_each_member's_sign": {"agree": 2, "disagree": 0}, "on_each_pair's_order": {"agree": 1, "disagree": 0}, "mean_difference": -0.03, "mean_absolute_difference_as_percent_of_the_mean_size": 2.4, "mean_absolute_difference_in_changes_between_members_as_percent_of_their_mean_size": 6.9}}}, {"quantity": "the lowest energy of reaction, in eV", "methods_and_checks": ["Plane-wave PAW DFT in VASP 6.6.1, at Γ, in periodic amorphous cells with no surface, which a learned potential quenched or annealed and DFT relaxed. The learned potential PET-MAD searched the bonds, and r²SCAN+rVV10 repeated a few. The other methods are single points at its structures. A molecule H–Y splits across a bond M–X, to give M–Y and X–H. It reacts, with no second one to help it, and energies have no zero-point term. A top is a path's highest saddle, and its barrier counts from the lowest minimum found before it, inside the film. A lowest value is among the few bonds that DFT repeated, and a typical one is a mean over about three near the potential's median. Energies over the free gas include the strain of making room in a cell of fixed volume, which a surface would spare, and which can outweigh the bonds' own energies in a dense film or for a large molecule. At a metal, Y usually ends among several cations, of which M is only one and needn't be the nearest, so a film's different bonds can give much the same products. In a silicate X may have no second Si, so that the reaction there cuts no bridge between two Si. These reactions missed our thin check against measurements: the lowest energies of reaction were about 1.1 eV (530%) too low, the measured ones lay between our lowest and typical ones, and one of three orders was wrong. In small molecules all four functionals put such tops about 0.2 eV (15%) under CCSD(T)'s, so their agreement doesn't bound the error. A typical value is also unsure by about 0.2 eV (11 to 27%), from the choice of bonds. In films with a metal, a harder search moved values by up to 0.4 eV (about half their size), and a large molecule's typical ones by far more."], "members": [{"member": "Si–O", "r²SCAN+rVV10": -0.39, "r²SCAN": -0.17, "rev-vdW-DF2": -0.35, "PBE0-D3(BJ)": -0.43}, {"member": "Si–OH", "r²SCAN+rVV10": 0.41, "r²SCAN": 0.46, "rev-vdW-DF2": 0.35, "PBE0-D3(BJ)": 0.32}], "agreement": {"margin": 0.1, "all methods": {"on_each_member's_sign": {"agree": 2, "disagree": 0}, "on_each_pair's_order": {"agree": 1, "disagree": 0}}, "r²SCAN against r²SCAN+rVV10": {"on_each_member's_sign": {"agree": 2, "disagree": 0}, "on_each_pair's_order": {"agree": 1, "disagree": 0}, "mean_difference": 0.135, "mean_absolute_difference_as_percent_of_the_mean_size": 33.8, "mean_absolute_difference_in_changes_between_members_as_percent_of_their_mean_size": 21.2}, "rev-vdW-DF2 against r²SCAN+rVV10": {"on_each_member's_sign": {"agree": 2, "disagree": 0}, "on_each_pair's_order": {"agree": 1, "disagree": 0}, "mean_difference": -0.01, "mean_absolute_difference_as_percent_of_the_mean_size": 12.5, "mean_absolute_difference_in_changes_between_members_as_percent_of_their_mean_size": 12.5}, "PBE0-D3(BJ) against r²SCAN+rVV10": {"on_each_member's_sign": {"agree": 2, "disagree": 0}, "on_each_pair's_order": {"agree": 1, "disagree": 0}, "mean_difference": -0.065, "mean_absolute_difference_as_percent_of_the_mean_size": 16.2, "mean_absolute_difference_in_changes_between_members_as_percent_of_their_mean_size": 6.2}}}, {"quantity": "a typical top over the free gas, in eV", "methods_and_checks": ["Plane-wave PAW DFT in VASP 6.6.1, at Γ, in periodic amorphous cells with no surface, which a learned potential quenched or annealed and DFT relaxed. The learned potential PET-MAD searched the bonds, and r²SCAN+rVV10 repeated a few. The other methods are single points at its structures. A molecule H–Y splits across a bond M–X, to give M–Y and X–H. It reacts, with no second one to help it, and energies have no zero-point term. A top is a path's highest saddle, and its barrier counts from the lowest minimum found before it, inside the film. A lowest value is among the few bonds that DFT repeated, and a typical one is a mean over about three near the potential's median. Energies over the free gas include the strain of making room in a cell of fixed volume, which a surface would spare, and which can outweigh the bonds' own energies in a dense film or for a large molecule. At a metal, Y usually ends among several cations, of which M is only one and needn't be the nearest, so a film's different bonds can give much the same products. In a silicate X may have no second Si, so that the reaction there cuts no bridge between two Si. These reactions missed our thin check against measurements: the lowest energies of reaction were about 1.1 eV (530%) too low, the measured ones lay between our lowest and typical ones, and one of three orders was wrong. In small molecules all four functionals put such tops about 0.2 eV (15%) under CCSD(T)'s, so their agreement doesn't bound the error. A typical value is also unsure by about 0.2 eV (11 to 27%), from the choice of bonds. In films with a metal, a harder search moved values by up to 0.4 eV (about half their size), and a large molecule's typical ones by far more."], "members": [{"member": "Si–O", "note": "It's over 3 bonds.", "r²SCAN+rVV10": 1.6, "r²SCAN": 1.86, "rev-vdW-DF2": 1.51, "PBE0-D3(BJ)": 1.64}, {"member": "Si–OH", "note": "It's over 3 bonds.", "r²SCAN+rVV10": 1.23, "r²SCAN": 1.46, "rev-vdW-DF2": 1.21, "PBE0-D3(BJ)": 1.26}], "agreement": {"margin": 0.1, "all methods": {"on_each_member's_sign": {"agree": 2, "disagree": 0}, "on_each_pair's_order": {"agree": 1, "disagree": 0}}, "r²SCAN against r²SCAN+rVV10": {"on_each_member's_sign": {"agree": 2, "disagree": 0}, "on_each_pair's_order": {"agree": 1, "disagree": 0}, "mean_difference": 0.245, "mean_absolute_difference_as_percent_of_the_mean_size": 17.3, "mean_absolute_difference_in_changes_between_members_as_percent_of_their_mean_size": 8.1}, "rev-vdW-DF2 against r²SCAN+rVV10": {"on_each_member's_sign": {"agree": 2, "disagree": 0}, "on_each_pair's_order": {"agree": 1, "disagree": 0}, "mean_difference": -0.055, "mean_absolute_difference_as_percent_of_the_mean_size": 3.9, "mean_absolute_difference_in_changes_between_members_as_percent_of_their_mean_size": 18.9}, "PBE0-D3(BJ) against r²SCAN+rVV10": {"on_each_member's_sign": {"agree": 2, "disagree": 0}, "on_each_pair's_order": {"agree": 1, "disagree": 0}, "mean_difference": 0.035, "mean_absolute_difference_as_percent_of_the_mean_size": 2.5, "mean_absolute_difference_in_changes_between_members_as_percent_of_their_mean_size": 2.7}}}, {"quantity": "a typical barrier, in eV", "methods_and_checks": ["Plane-wave PAW DFT in VASP 6.6.1, at Γ, in periodic amorphous cells with no surface, which a learned potential quenched or annealed and DFT relaxed. The learned potential PET-MAD searched the bonds, and r²SCAN+rVV10 repeated a few. The other methods are single points at its structures. A molecule H–Y splits across a bond M–X, to give M–Y and X–H. It reacts, with no second one to help it, and energies have no zero-point term. A top is a path's highest saddle, and its barrier counts from the lowest minimum found before it, inside the film. A lowest value is among the few bonds that DFT repeated, and a typical one is a mean over about three near the potential's median. Energies over the free gas include the strain of making room in a cell of fixed volume, which a surface would spare, and which can outweigh the bonds' own energies in a dense film or for a large molecule. At a metal, Y usually ends among several cations, of which M is only one and needn't be the nearest, so a film's different bonds can give much the same products. In a silicate X may have no second Si, so that the reaction there cuts no bridge between two Si. These reactions missed our thin check against measurements: the lowest energies of reaction were about 1.1 eV (530%) too low, the measured ones lay between our lowest and typical ones, and one of three orders was wrong. In small molecules all four functionals put such tops about 0.2 eV (15%) under CCSD(T)'s, so their agreement doesn't bound the error. A typical value is also unsure by about 0.2 eV (11 to 27%), from the choice of bonds. In films with a metal, a harder search moved values by up to 0.4 eV (about half their size), and a large molecule's typical ones by far more."], "members": [{"member": "Si–O", "note": "It's over 3 bonds.", "r²SCAN+rVV10": 1.94, "r²SCAN": 1.94, "rev-vdW-DF2": 1.74, "PBE0-D3(BJ)": 1.91}, {"member": "Si–OH", "note": "It's over 3 bonds.", "r²SCAN+rVV10": 1.63, "r²SCAN": 1.63, "rev-vdW-DF2": 1.57, "PBE0-D3(BJ)": 1.6}], "agreement": {"margin": 0.1, "all methods": {"on_each_member's_sign": {"agree": 2, "disagree": 0}, "on_each_pair's_order": {"agree": 1, "disagree": 0}}, "r²SCAN against r²SCAN+rVV10": {"on_each_member's_sign": {"agree": 2, "disagree": 0}, "on_each_pair's_order": {"agree": 1, "disagree": 0}, "mean_difference": 0.0, "mean_absolute_difference_as_percent_of_the_mean_size": 0.0, "mean_absolute_difference_in_changes_between_members_as_percent_of_their_mean_size": 0.0}, "rev-vdW-DF2 against r²SCAN+rVV10": {"on_each_member's_sign": {"agree": 2, "disagree": 0}, "on_each_pair's_order": {"agree": 1, "disagree": 0}, "mean_difference": -0.13, "mean_absolute_difference_as_percent_of_the_mean_size": 7.3, "mean_absolute_difference_in_changes_between_members_as_percent_of_their_mean_size": 45.2}, "PBE0-D3(BJ) against r²SCAN+rVV10": {"on_each_member's_sign": {"agree": 2, "disagree": 0}, "on_each_pair's_order": {"agree": 1, "disagree": 0}, "mean_difference": -0.03, "mean_absolute_difference_as_percent_of_the_mean_size": 1.7, "mean_absolute_difference_in_changes_between_members_as_percent_of_their_mean_size": 0.0}}}, {"quantity": "a typical energy of reaction, in eV", "methods_and_checks": ["Plane-wave PAW DFT in VASP 6.6.1, at Γ, in periodic amorphous cells with no surface, which a learned potential quenched or annealed and DFT relaxed. The learned potential PET-MAD searched the bonds, and r²SCAN+rVV10 repeated a few. The other methods are single points at its structures. A molecule H–Y splits across a bond M–X, to give M–Y and X–H. It reacts, with no second one to help it, and energies have no zero-point term. A top is a path's highest saddle, and its barrier counts from the lowest minimum found before it, inside the film. A lowest value is among the few bonds that DFT repeated, and a typical one is a mean over about three near the potential's median. Energies over the free gas include the strain of making room in a cell of fixed volume, which a surface would spare, and which can outweigh the bonds' own energies in a dense film or for a large molecule. At a metal, Y usually ends among several cations, of which M is only one and needn't be the nearest, so a film's different bonds can give much the same products. In a silicate X may have no second Si, so that the reaction there cuts no bridge between two Si. These reactions missed our thin check against measurements: the lowest energies of reaction were about 1.1 eV (530%) too low, the measured ones lay between our lowest and typical ones, and one of three orders was wrong. In small molecules all four functionals put such tops about 0.2 eV (15%) under CCSD(T)'s, so their agreement doesn't bound the error. A typical value is also unsure by about 0.2 eV (11 to 27%), from the choice of bonds. In films with a metal, a harder search moved values by up to 0.4 eV (about half their size), and a large molecule's typical ones by far more."], "members": [{"member": "Si–O", "note": "It's over 3 bonds.", "r²SCAN+rVV10": 0.91, "r²SCAN": 1.16, "rev-vdW-DF2": 0.88, "PBE0-D3(BJ)": 0.92}, {"member": "Si–OH", "note": "It's over 3 bonds.", "r²SCAN+rVV10": 0.48, "r²SCAN": 0.53, "rev-vdW-DF2": 0.44, "PBE0-D3(BJ)": 0.41}], "agreement": {"margin": 0.1, "all methods": {"on_each_member's_sign": {"agree": 2, "disagree": 0}, "on_each_pair's_order": {"agree": 1, "disagree": 0}}, "r²SCAN against r²SCAN+rVV10": {"on_each_member's_sign": {"agree": 2, "disagree": 0}, "on_each_pair's_order": {"agree": 1, "disagree": 0}, "mean_difference": 0.15, "mean_absolute_difference_as_percent_of_the_mean_size": 21.6, "mean_absolute_difference_in_changes_between_members_as_percent_of_their_mean_size": 46.5}, "rev-vdW-DF2 against r²SCAN+rVV10": {"on_each_member's_sign": {"agree": 2, "disagree": 0}, "on_each_pair's_order": {"agree": 1, "disagree": 0}, "mean_difference": -0.035, "mean_absolute_difference_as_percent_of_the_mean_size": 5.0, "mean_absolute_difference_in_changes_between_members_as_percent_of_their_mean_size": 2.3}, "PBE0-D3(BJ) against r²SCAN+rVV10": {"on_each_member's_sign": {"agree": 2, "disagree": 0}, "on_each_pair's_order": {"agree": 1, "disagree": 0}, "mean_difference": -0.03, "mean_absolute_difference_as_percent_of_the_mean_size": 5.8, "mean_absolute_difference_in_changes_between_members_as_percent_of_their_mean_size": 18.6}}}]}